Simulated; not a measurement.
{"formula": "LaNiO2", "space_group": "P4/mmm", "property": "a calculation that gave no result", "of": "relaxed structure and ground state", "method": {"name": "rev-vdW-DF2", "program": "VASP 6.6.1", "in_general": "The crystal is relaxed with density functional theory in VASP, a plane-wave PAW code, using rev-vdW-DF2, a nonlocal van der Waals functional, with spin. DFT starts from a learned potential's guess (PET-MAD or PET-OMat) where that lies near the starting structure, and from the starting structure too where the guess goes far. A few collinear magnetic orders are tried wherever a moment survives, and the relaxation keeps the starting symmetry unless such an order lowers it. All this is at 0 K, for perfectly ordered crystals, without zero-point energy, spin–orbit coupling or a Hubbard U. VASP gives the energies, forces and stresses, and our own optimiser moves the atoms and the cell, with the stress corrected for the finite cutoff."}, "notes": ["Its times may leave out other runs that it had begun."], "structure": {"relaxed_in": null, "starting_structure": "a calculated one from the Materials Project", "before_relaxation": {"space_group": "P4/mmm", "cell": {"a": 4.002, "c": 3.339}, "sites": [["La", "1a", 0, 0, 0], ["Ni", "1d", 0.5, 0.5, 0.5], ["O", "2e", 0, 0.5, 0.5]]}}, "notes_on_the_results": {"notes": ["The electrons settled in another state when the bands were calculated."]}, "run_times": {"this_calculation": ["VASP, rev-vdW-DF2 single point, 12 runs: from 25 s (4 atoms, 250 k-points, light settings) to 17 min (4 atoms, 2,048 k-points, spin-polarised) on 16 vCPUs (AMD EPYC), summing to 37 min.", "VASP, rev-vdW-DF2 single point, 4 runs (16 atoms, spin-polarised): from 2.6 min (64 k-points, light settings) to 18 min (200 k-points) on 32 vCPUs, summing to 42 min.", "The learned potential PET-OMat, finite-difference Hessian to precondition DFT's relaxation, 14 runs: from 7 s to 11 s (both of those: 4 atoms) on 4 vCPUs, summing to 1.9 min.", "VASP, rev-vdW-DF2 relaxation, 12 runs: from 3.5 min (4 atoms, 360 k-points, spin-polarised, 4 steps) to 50 min (4 atoms, 2,048 k-points, spin-polarised, 10 steps) on 16 vCPUs, summing to 2.2 h.", "VASP, rev-vdW-DF2 relaxation, 4 runs (16 atoms, spin-polarised): from 24 min to 69 min (both of those: 147 k-points, 5 steps) on 32 vCPUs, summing to 3.2 h.", "VASP, rev-vdW-DF2 single point with band energies (8 atoms, 1,024 k-points, bands at 106 k-points, spin-polarised): 12 min on 16 vCPUs (AMD EPYC).", "Together these used 172 vCPU-hours."]}}